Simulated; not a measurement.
{"formula": "SrCrPa2O8", "space_group": "Cmmm", "property": "band gap", "method": {"name": "HSE06, without phonons or spin–orbit coupling, but for the values that name the coupling", "program": "dft", "known_error": "In our tests on 44 magnetic insulators of 3d metals, HSE06 missed the measured gap, mostly an edge of absorption, by 0.7 eV on average, and was usually too wide."}, "notes": ["Whether the gap is direct is judged in the zone of the magnetic cell, which is twice as large as the crystal's primitive cell and folds its bands.", "That is with the moments along c, and is only an estimate, since a magnet's band edges may be other states in the two methods.", "The remaining notes are on the crystal's structure and ground state.", "Few compounds of Pa have been made, so a missing competing phase is likelier than usual.", "r²SCAN can choose the wrong magnetic order, or give one to a crystal that really has none."], "structure": {"cell": {"a": 6.838, "b": 7.107, "c": 7.023}, "sites": [["Sr", "2a", 0, 0, 0], ["Cr", "2d", 0, 0, 0.5], ["Pa", "4l", 0, 0.5, 0.2591], ["O", "4i", 0, 0.328, 0], ["O", "4j", 0, 0.2955, 0.5], ["O", "8o", 0.1906, 0, 0.3029]], "relaxed_in": "r²SCAN", "starting_structure": "a calculated one from the Alexandria database"}, "values": {"band_gap_eV": 2.32, "gap_type": "direct", "least_direct_gap_eV": 2.32, "band_gap_with_spin_orbit_eV": 2.33}, "ground_state": {"method": "r²SCAN", "program": "dft", "energy_above_hull_meV_per_atom": 240, "band_gap_eV": 0.76, "band_gap_with_spin_orbit_eV": 0.76, "magnetic_order": "antiferromagnetic"}, "notes_on_the_results": {"notes": ["The gap with spin–orbit coupling is HSE06's, plus the 0.01 eV that the coupling adds to the gap in r²SCAN on this structure."]}, "run_times": {"this_property": ["HSE06 single point with band energies (24 atoms, 3×3×3 k-mesh, bands at 7 k-points, spin-polarised): 5.6 min on 16 vCPUs (Intel Xeon)."]}}